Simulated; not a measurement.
{"formula": "SrMn(PO4)2", "space_group": "P-3", "property": "Bader charges", "method": {"name": "r²SCAN+U (U = 1.7 eV on Mn), with Bader's analysis of the density", "program": "our DFT code", "known_error": "In our tests on over 100 crystals, our DFT code's and VASP's mean charges of an element differed by 0.01 e in the median, and by about 0.3 e at most, in perchlorates, where our DFT code's match a calculation with all the electrons."}, "notes": ["Sites are numbered by element in the order of the structure's list, and are given only where an element's atoms differ by 0.05 e or more.", "A Bader charge is not an oxidation state: in a salt it's usually smaller, and in an alloy it also counts how the atoms share the space.", "Our own script averages the atoms' charges, and gives any maximum of the density on a bond between two like atoms of a non-metal or metalloid to those atoms.", "The remaining notes are on the crystal's structure and ground state.", "In our tests on oxides, the gap in r²SCAN with a U missed measured ones by 0.5 eV on average, and was about as often too wide as too narrow.", "r²SCAN+U can choose the wrong magnetic order, or give one to a crystal that really has none."], "caution": "The crystal's structure or ground state is in some doubt; see the notes after the results.", "values": {"mean_charges_e": {"Sr": 1.72, "Mn": 2.14, "P": 3.87, "O": -1.45}, "charges_of_unlike_sites_e": {"O1": -1.55, "O2": -1.42}, "mean_basin_volumes_Å3": {"Sr": 17.2, "Mn": 6.5, "P": 2.8, "O": 14.0}}, "structure": {"cell": {"a": 4.75, "c": 7.247}, "sites": [["Sr", "1a", 0, 0, 0], ["Mn", "1b", 0, 0, 0.5], ["P", "2d", "1/3", "2/3", 0.2756], ["O", "2d", "1/3", "2/3", 0.067], ["O", "6g", 0.0504, 0.3358, 0.3415]], "relaxed_in": "r²SCAN+U (U = 1.7 eV on Mn)", "starting_structure": "a calculated one from the Alexandria database"}, "ground_state": {"method": "r²SCAN+U", "program": "our DFT code", "energy_above_hull_meV_per_atom": 16, "magnetic_order": "ferromagnetic", "kind_of_order_is_decided_in_this_method": false}, "notes_on_the_results": {"notes": ["The remaining notes are on the crystal's structure and ground state.", "The crystal lies 16 meV per atom above another structure of this formula, one from OQMD in space group C2/m.", "The magnetic order is undecided, since the lowest states are too close to rank with confidence."]}, "run_times": {"this_property": ["Our DFT code, r²SCAN+U single point with Bader charges (12 atoms, 294 k-points, spin-polarised): 14 s on 16 vCPUs (AMD EPYC)."]}}